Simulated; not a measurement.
{"formula": "TlBSe2S", "space_group": "Cc", "property": "band gap", "method": {"name": "HSE06, without phonons or spin–orbit coupling, but for the values that name the coupling", "program": "dft", "known_error": "In our tests on 150 semiconductors to which it gave 1 to 4 eV, HSE06 missed the measured gap by 0.3 eV on average, and was up to about 1 eV too narrow in ionic ones."}, "notes": ["HSE06's band edges were sought on its k-mesh, at points where the ground state's bands lie at or near their edges, and where its own levels pointed to a narrower gap. So a place that symmetry doesn't fix is usually taken from those bands, and is only rough.", "The change that spin–orbit coupling makes to the gap is from HSE06 made self-consistent with it.", "In our tests on 16 gaps under 4 eV, HSE06 with the coupling was 0.2 eV narrower than measured on average, and it can be 1 eV narrower in an ionic crystal.", "Coordinates of k are in the reciprocal axes of the conventional cell."], "values": {"band_gap_eV": 1.73, "gap_type": "indirect", "valence_top_at": "Γ", "conduction_bottom_at": "near k = (0.05, 1, 0.28)", "least_direct_gap_eV": 2.37, "least_direct_gap_at": "near k = (0, 0, 0.16)", "band_gap_with_spin_orbit_eV": 1.64, "least_direct_gap_with_spin_orbit_eV": 2.25}, "structure": {"cell": {"a": 7.126, "b": 12.135, "c": 5.877, "beta": 115.78}, "sites": [["Tl", "4a", 0, 0.1729, 0], ["B", "4a", 0.0651, 0.4774, 0.632], ["Se", "4a", 0.2948, 0.0688, 0.5623], ["Se", "4a", 0.4478, 0.1703, 0.9462], ["S", "4a", 0.2288, 0.4573, 0.9832]], "relaxed_in": "r²SCAN+rVV10", "starting_structure": "a calculated one, made by putting other elements into a structure from the Materials Project or the Crystallography Open Database and relaxing it with the learned potential PET-OMat"}, "ground_state": {"method": "r²SCAN+rVV10", "program": "dft", "energy_above_hull_meV_per_atom": 0, "band_gap_eV": 1.18, "band_gap_with_spin_orbit_eV": 1.1, "magnetic_order": "none"}, "run_times": {"this_property": ["HSE06 single point with band energies, 2 runs (10 atoms): 19 s (20 k-points, bands at 2 k-points) and 51 s (80 k-points, bands at 9 k-points) on 16 vCPUs (Intel Xeon).", "HSE06+SOC single point with band energies (10 atoms, 20 k-points, bands at 2 k-points): 2.8 min on 16 vCPUs (Intel Xeon).", "Together these used 64 vCPU-minutes."]}}